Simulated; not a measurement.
{"fragment": "CH3OH", "formula": "CH4O", "face": "Ir(111)", "about": "Part of a network of reactions for the thermal atomic layer deposition of Ir on itself. The slab was cut from the crystal at rev-vdW-DF2's lattice (a = 3.859 Å), and is 11.1 Å thick, with its lowest 67% of atoms held. In rev-vdW-DF2's tests of this slab with Cl, CO and an adatom, a finer k-mesh than the energies' moved an energy of adsorption by up to 0.02 eV (1.0%), a wider cell (where the site was the same) by 0.05 eV (2.3%), and more held layers by 0.06 eV (2.9%), where the percentages are of those energies' mean size.", "method": "Plane-wave PAW DFT. rev-vdW-DF2 made the structures and vibrations, from starts that learned potentials proposed, and r²SCAN+rVV10, optB88-vdW and RPBE are single points on those structures. optB88-vdW is close kin to rev-vdW-DF2, so their agreement shows little, and RPBE has no dispersion, so it binds large fragments too weakly. A star marks what is adsorbed. Each fragment is alone in its cell on a clean face, where a film that grows is crowded and rough. Energies are electronic, with no zero-point energy unless they say so. The slab is Ir96, with its lowest 64 atoms held, in a cell of 1.03 nm² by 27.5 Å, with a dipole correction. Its k-mesh is 2×2 shifted for structures and 3×3 shifted for energies, which are extrapolated from a Gaussian smearing of 0.2 eV. Each energy had a search for lower electronic states. rev-vdW-DF2's also tested for a magnet, and the other methods have spin only where it found one. Free molecules and solids were relaxed in rev-vdW-DF2 too, in cells and meshes of their own, and each method has one cutoff for them and the slab. Atoms count as bonded within 1.22 times the sum of their covalent radii plus 0.1 Å, and hollows of different stacking aren't told apart. Wavenumbers are with the slab held still, so by the reduced mass the stretch of a bond to one of its atoms is too low, by up to about half where that atom is much the lighter.", "search": "The learned potential PET-MAD relaxed 40 starts, which were made by docking it at random sites. It then tried 16 changes to the lowest. Another learned potential relaxed 96 more starts. DFT relaxed 2 of the proposed structures.", "known_errors": ["Against 9 binding energies of H, O and small molecules on Ru, Rh and Ir, derived from measurements, the mean absolute error was 0.33 eV (29% of the mean size) in rev-vdW-DF2, 0.49 (43%) in r²SCAN+rVV10, 0.33 (29%) in optB88-vdW and 0.29 (25%) in RPBE. In rev-vdW-DF2, all of them were too strong. RPBE's error is mostly that of NH₃ and two alkanes, which it binds too weakly or not at all. In rev-vdW-DF2, 7 differences between them of over 0.2 eV (0.61 on average) were 25% off, and 100% had the right sign. So rev-vdW-DF2 missed our pass mark (0.2 eV and 25%, with differences under 50% off and 85% right in sign). Trends between faces are barely tested. No measured case had a halogen, a precursor or a large ligand, or was on Mo or a compound.", "A random 75 early fragments were searched again, about three times as hard and from another seed. In rev-vdW-DF2 that found a state over 0.1 eV lower (3% of a mean formation energy) in 6 of them, by at most 0.8 eV. The larger ones among them had had about 50 to 65 starts on PET-MAD, where later ones have 112."], "adsorption_energy_eV": {"reaction": "CH3OH(g) → CH3OH*", "rev-vdW-DF2": -0.71, "r²SCAN+rVV10": -0.9, "optB88-vdW": -0.73, "RPBE": -0.04, "range": "0.86 eV, 145% of their mean size (0.19 eV without RPBE)", "signs": "agree"}, "formation_energy_eV": {"reaction": "CH4(g) + H2O(g) → CH3OH* + H2(g)", "rev-vdW-DF2": 0.47, "r²SCAN+rVV10": 0.38, "optB88-vdW": 0.43, "RPBE": 1.25, "range": "0.87 eV, 138% of their mean size (0.09 eV without RPBE)", "signs": "agree"}, "desorption": {"about": "Whole, by detailed balance with an ideal gas, assuming that every collision sticks with no barrier, on 15 sites a nm². It may react sooner. The adsorbate's atoms vibrate harmonically on a rigid slab, with imaginary modes and those under 50 cm⁻¹ raised to that, which understates the entropy of what is loosely bound.", "°C": [200, 300, 400], "rev-vdW-DF2_zero_point_change_on_adsorbing_eV": 0.06, "free_energy_of_adsorption_at_10_Pa_eV": {"rev-vdW-DF2": [0.51, 0.75, 0.98], "r²SCAN+rVV10": [0.32, 0.55, 0.79], "optB88-vdW": [0.49, 0.73, 0.96]}, "log10_rate_constant_per_s": {"rev-vdW-DF2": [9.6, 10.7, 11.4], "r²SCAN+rVV10": [7.5, 9.0, 10.0], "optB88-vdW": [9.4, 10.5, 11.3], "range": [2.1, 1.7, 1.4]}, "unbound_at_this_structure_or_too_weakly_bound_for_a_rate_in": ["RPBE"]}, "in_rev-vdW-DF2": {"bonded": "O to 1 Ir", "bonds_to_the_slab_Å": {"O5–Ir(s)": [2.25]}, "own_bonds_Å": {"C1–H2": 1.1, "C1–H3": 1.1, "C1–H4": 1.1, "C1–O5": 1.45, "O5–H6": 0.98}, "bader_charge_e": 0.09, "bader_charges_e": {"C1": 0.43, "H2": 0.04, "H3": 0.05, "H4": 0.03, "O5": -1.02, "H6": 0.57}, "work_function_eV": {"clean": 5.75, "with_it": 4.87}, "d_band_centre_of_the_bonded_atoms_when_clean_eV": -2.13, "largest_move_of_a_slab_atom_Å": 0.05, "wavenumbers_cm-1": "60 81 98 183 209 281 553 944 1041 1124 1290 1404 1424 1433 2922 3009 3050 3523", "structure_Å": "C1 0.00 0.00 3.12; H2 0.97 0.42 2.82; H3 0.01 -1.08 2.95; H4 -0.23 0.22 4.17; O5 -1.07 0.54 2.30; H6 -1.12 1.51 2.41; Ir(s) -0.97 0.42 0.05"}, "run_times": ["a search for a fragment's poses with the learned potential PET-MAD (102 atoms): 256 s on 16 vCPUs (AMD EPYC).", "relaxations with a learned potential, and not DFT (102 atoms): 10 s on one shared H100.", "rev-vdW-DF2 relaxation of a slab, 3 runs (96 to 102 atoms): 58 to 132 s each on 16 vCPUs (AMD EPYC).", "rev-vdW-DF2 single point on a slab, with a search for lower electronic states, 3 runs (96 to 102 atoms): 30 to 457 s each on 16 vCPUs (AMD EPYC).", "r²SCAN+rVV10 single point on a slab, with a search for lower electronic states, 2 runs (96 to 102 atoms): 206 to 220 s each on 16 vCPUs (AMD EPYC).", "optB88-vdW single point on a slab, with a search for lower electronic states, 2 runs (96 to 102 atoms): 52 to 57 s each on 16 vCPUs (AMD EPYC).", "RPBE single point on a slab, with a search for lower electronic states, 2 runs (96 to 102 atoms): 39 to 53 s each on 16 vCPUs (AMD EPYC).", "rev-vdW-DF2 force constants of an adsorbate by finite differences in the DFT code (102 atoms): 745 s on 16 vCPUs (AMD EPYC)."]}